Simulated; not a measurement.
{"title": "A matched pair for the selective deposition of HfO₂: HfCp(NMe₂)₃, with OctPO₃H₂ as the inhibitor, on Cu(111) and on HfO₂", "precursor": "HfCp(NMe₂)₃ [(cyclopentadienyl)tris(dimethylamido)hafnium]", "inhibitor": "OctPO₃H₂ [octylphosphonic acid]", "co-reactant": "H₂O [water]", "series": ["Selective deposition: HfCp(NMe₂)₃ [(cyclopentadienyl)tris(dimethylamido)hafnium], after each inhibitor, on two surfaces. The first is bare Cu(111), and the second is amorphous HfO₂ with 6.7 OH per nm²"], "method": "Plane-wave PAW DFT, on periodic slabs. Learned potentials quenched any glass and proposed the poses and paths, and r²SCAN+rVV10 refined the lowest, so it gives the structures, bond lengths and charges. The other functionals' energies are single points on those structures, with hybrids only where the slab has a gap. A lower pose or path may exist, and only a few sorts of first reaction were searched. On a layer those were up to three sorts at what is left of the surface, and one attack on the inhibitor.", "known_errors": "Such calculations failed our test of whether they predict a measured selectivity. A kinetic rule, which we fixed beforehand, turned their energies into a call of growth on one surface, on the other, or with no selectivity. It was right for 22 of 50 published cases (44%), where always saying “no selectivity” is right for 25. Of the 25 selective cases it got 6 and had 3 backwards, and it called 9 of the other 25 selective. Where all the functionals agreed it was right for 19 of 38. On 24 further cases it got 11, as does that same guess. This tests the slabs, the energies and that rule together, and says nothing of any one energy's accuracy. The simpler comparisons of rates that are given here weren't tested themselves, and neither they nor the methods' agreement should be read as a forecast of whether or where a film grows. Each surface is one small, ideal patch, which is taken to stay as it is. A rate is that of the most reactive site that was found, however scarce, so a face with few such sites can seem as reactive as one with many. Steps, grain boundaries, dirt, later reactions, the precursor's decomposition in the gas and the growth of nuclei are left out, so a ratio of first steps' rates isn't a film's selectivity. This method's transition states missed our check against measurements: r²SCAN+rVV10 put 18 of 19, mostly of small molecules on silicon and metals, lower against the gas than experiments do, and was off by 0.38 eV on average (76% of their mean size, or 3.7 decades in a rate at 250 °C), and rev-vdW-DF2 by 0.30 eV (59%). A second check judged r²SCAN+rVV10's mean errors by pass marks that we fixed beforehand. Its measurements are mostly of small molecules, and its desorptions mostly of weakly bound ones, near 200 K. The 55 free-energy barriers to desorption from metals were 22% off, mostly too high, which passes, but is no better than guessing one value for all (rev-vdW-DF2 was 30% off, mostly too low, and misses). Without Au and Ag r²SCAN+rVV10's error is 32%, which would miss. The 31 on bare oxides and graphite were 18% off, which passes (rev-vdW-DF2 was 29% off, and misses). The 20 prefactors of desorption were 1.5 decades off, mostly too high, which only just passes, but is no better than guessing one value for all. The 16 free-energy barriers to a first reaction on metals were 26% off, mostly too low, which misses (rev-vdW-DF2 was 26% off, mostly too low, and misses). The 14 free-energy barriers to a layer's decomposition on metals were 51% off, mostly too high, which misses, and is no better than guessing one value for all (rev-vdW-DF2 was 50% off, and misses). The worst was four times too high, in a perfect layer that left its fragments no free site, and 3 more layers gave no value. The 10 chances that a precursor reacts at a collision were 4.2 decades off, too high in 8, which misses, and is no better than guessing one value for all (rev-vdW-DF2 was 4.0 decades off, too high in 8, and misses). About half of those references are our estimates from the dose that saturates a face, whereas the calculation is for its best site. The 12 chances that H₂ or CH₄ reacts at a collision with a metal were 1.6 decades off, too high in 12, which passes (rev-vdW-DF2 was 1.0 decades off, too high in 10, and passes). The 43 full layers' densities were 27% off, which misses. On metals the outcome was right for 42 of 43 molecules that react on heating, and 18 of 27 that leave whole, which misses. Another 5 of its slowest cases hadn't ended. No rate was checked for a precursor of Mo, Ru or Hf, on a native oxide, or for any precursor on a layer.", "definitions": "Energies are electronic ones, in eV, with no zero-point term. A binding energy, a top and a reaction energy count from the surface and the molecule apart, and are negative where they lie lower. A reaction's top is its highest saddle, or what stands in for one, and its products may lie higher still. Its barrier is that top above the whole molecule's bound state, as it's given. No barrier was searched between that state and the gas or a path's start, so the desorption barrier is taken as the binding's size. A reaction's values are those of the site where its path was followed, and its product may lie lower at another. A table of the fastest reaction's rates takes each method's own fastest at each temperature. But on a layer each reaction's way in from the gas was followed too, and gives the top where it's the harder step. A layer's loss counts from the intact layer, with any co-reactant apart. It's that of one of the better-held molecules, so a weaker one may go sooner, and the last ones later. A method that has no value for it is given r²SCAN+rVV10's in the fates. Those and the uptakes are a freshly dosed layer's, before any co-reactant. A star marks what is bound to the surface, and ·H a molecule or ligand that has taken up a hydrogen.", "rates": {"about": "Rates are by transition-state theory, from each named method's energies on r²SCAN+rVV10's structures, with a value for each temperature. The spread is the range of the methods' logarithms. rev-vdW-DF2 and optB88-vdW are close kin, so their agreement shows little. Gases are ideal, with their translation, rigid rotation, symmetry number and spin. Calculated vibrations are r²SCAN+rVV10's harmonic ones, of the whole molecule and of the surface's light atoms that it engages. A small imaginary one counts as real, and any under 50 cm⁻¹ is raised to that. Estimated vibrations come from a rule of ours, which turns a gas's rigid motions into soft vibrations and is fitted to calculated ones, so their prefactors are only typical ones. On 919 calculated states, most of them outside that fit, it misses the free energy's thermal part by 12% on average (about 13-fold in a rate at 280 °C), and by far more with bulky ligands, so it's shifted to match a like calculated state where there is one. For a bulky precursor that is bonded or reacting on an insulator's layer, that shift instead comes from fits of ours to how tightly its structure is held, made on about 4,000 calculated states. With each face left out in turn, they miss those states' thermal part by 5% on average (about threefold in a rate at 250 °C). They're less sure in the most crowded states, and at a top that is no saddle. On a conductor's layer the same fits are used, and are less sure, since they were made on insulators. They're corrected there by half of their mean miss on the clean face, for that precursor or else for others. Every site is taken to cover 0.2 nm², to match the calculated one, to ignore its neighbours and to trap each molecule that strikes it while it's empty. Desorption follows from that by detailed balance. “At once” marks a constant over kT/h, about 10¹³ s⁻¹, where this theory fails and no spread is given. A reaction's rate is how fast an unreacted site is converted for good, if that were its only reaction. A product can fall back until its by-product leaves, or until a further step uses it up, which is assumed to take a second. Only the time that a site spends unreacted is counted, so a rate can exceed that step's. A layer's group that leaves as a molecule counts as lost only once it's in the gas. An H atom that splits off an arriving molecule on a metal is assumed not to return. The rate includes the wait for a molecule, so it can't exceed the collisions, and methods that all reach that limit may still differ on the barrier. Tunnelling, other conformers and a weakly bound molecule's free gliding are left out, so the spread isn't the whole error. These are single steps on an ideal face, and not rates of growth.", "celsius": [150, 250, 350], "pressures_Pa": {"precursor": 10, "inhibitor": 100, "co-reactant": 100}}, "surfaces": {"Cu(111)": {"is": "bare Cu(111)", "work_function_eV": {"r²SCAN+rVV10": 4.93}}, "HfO₂": {"is": "amorphous HfO₂ with 6.7 OH per nm²", "note": "This is one patch of 1.2 nm² of one glass, whose sites differ from each other and from other patches'.", "slab's_band_edges_from_the_vacuum_eV": {"r²SCAN+rVV10": {"highest_filled": -5.69, "lowest_empty": -1.4}, "HSE06-D3(BJ)": {"highest_filled": -6.39, "lowest_empty": -1.07}}}}, "precursor_on_the_clean_surfaces": {"Cu(111)": {"cell": "0.88 nm², 64 atoms before the gas, 4×4 k-points and 510 eV", "doubts": ["Some of these results are doubtful; see the notes after them."], "whole_molecule": {"held_by": "3 bonds between its N and the face's Cu and 3 bonds between its Hf and the face's Cu", "shortest_distances_Å": {"its N to the face's Cu": 2.24, "its Hf to the face's Cu": 3.09}, "its_most_stretched_bond": "Hf–N, by 4%", "bader_charge_of_the_bound_molecule_e": 0.0, "binding_energy_eV": {"r²SCAN+rVV10": -1.37, "rev-vdW-DF2": -0.8, "optB88-vdW": -1.01, "spread": "0.57 eV (42%)"}, "vibrations": "calculated", "desorption": {"log10_prefactor_per_second_at_250_C": 21.4, "log10_rate_constant_per_second": {"r²SCAN+rVV10": [5.9, 8.9, 10.8], "rev-vdW-DF2": [12.6, "at once", "at once"], "optB88-vdW": [10.1, "at once"]}}}, "fastest_reaction_by_r²SCAN+rVV10_at_250_C": {"equation": "HfCp(NMe₂)₃ → C₁₁H₂₂HfN₃* + H*, by C–H scission", "doubts": ["Some of these results are doubtful; see the notes after them."], "sort": "scission of one of its C–H bonds", "lengths_at_its_top_Å": {"C–H, parting": 1.83}, "bader_charge_of_the_gas's_atoms_at_its_end_e": 0.03, "reaction_energy_eV": {"r²SCAN+rVV10": -0.87, "rev-vdW-DF2": -0.5, "optB88-vdW": -0.7, "spread": "0.37 eV (43%)"}, "vibrations": "calculated", "log10_prefactor_per_second_at_250_C": 15.0, "notes_on_the_results": {"doubts": ["By r²SCAN+rVV10 at 250 °C its H could return within a second, so its rate holds only if that H is carried off."]}}, "other_reactions": [{"equation": "HfCp(NMe₂)₃ → Hf(C₅H₅)(NMe₂)₂* + NMe₂*", "doubts": ["Some of these results are doubtful; see the notes after them."], "r²SCAN+rVV10": {"reaction_energy_eV": -1.3}, "notes_on_the_results": {"doubts": ["At 250 °C its product mostly falls back.", "On its path the molecule comes near its periodic image, so the values include that contact."]}}, {"equation": "HfCp(NMe₂)₃ → Hf(NMe₂)₃* + C₅H₅*", "doubts": ["Some of these results are doubtful; see the notes after them."], "r²SCAN+rVV10": {"reaction_energy_eV": -1.75}, "notes_on_the_results": {"doubts": ["Another proposed path, which might be lower, came to nothing in DFT.", "On its path the molecule comes near its periodic image, so the values include that contact.", "Its reaction energy is that of a lower form of the product, to which no way was calculated."]}}], "notes_on_the_results": {"doubts": ["The bound molecule comes within 2.3 Å of its periodic image, so its energy includes that contact."]}}, "HfO₂": {"cell": "1.19 nm², 105 atoms before the gas, 1×1 k-points and 540 eV", "doubts": ["Some of these results are doubtful; see the notes after them."], "whole_molecule": {"held_by": "1 bond between its Hf and the face's O, 1 bond between its N and the face's Hf and 1 hydrogen bond between its N and the face's H", "shortest_distances_Å": {"its Hf to the face's O": 2.12, "its N to the face's Hf": 2.43, "its N to the face's H": 1.7}, "its_most_stretched_bond": "Hf–N, by 14%", "bader_charge_of_the_bound_molecule_e": 0.07, "binding_energy_eV": {"r²SCAN+rVV10": -1.75, "rev-vdW-DF2": -1.42, "optB88-vdW": -1.76, "HSE06-D3(BJ)": -1.78, "ωB97M-V": -1.88, "spread": "0.46 eV (26%)"}, "vibrations": "calculated"}, "fastest_reaction_by_r²SCAN+rVV10_at_250_C": {"equation": "O–H* + HfCp(NMe₂)₃ → O–Hf(C₅H₅)(NMe₂)₂* + HNMe₂", "doubts": ["Some of these results are doubtful; see the notes after them."], "sort": "exchange of its NMe₂ with the face's O–H", "lengths_at_its_top_Å": {"O–H, parting": 1.12, "H–N, forming": 1.45, "Hf–O, forming": 2.11}, "reaction_energy_with_the_by_product_in_the_gas_eV": {"r²SCAN+rVV10": -1.68, "rev-vdW-DF2": -1.4, "optB88-vdW": -1.63, "HSE06-D3(BJ)": -1.87, "ωB97M-V": -1.83, "spread": "0.47 eV (28%)"}, "the_same_with_the_product_settled_to_a_lower_form_which_the_rates_do_not_use_eV": {"r²SCAN+rVV10": -1.89, "rev-vdW-DF2": -1.62, "optB88-vdW": -1.85, "HSE06-D3(BJ)": -2.09, "ωB97M-V": -2.02, "spread": "0.47 eV (25%)"}, "desorption_barrier_of_the_by_product_eV": {"r²SCAN+rVV10": 0.79, "rev-vdW-DF2": 0.63, "optB88-vdW": 0.79, "HSE06-D3(BJ)": 0.6, "ωB97M-V": 0.87, "spread": "0.27 eV (34%)"}, "vibrations": "calculated", "log10_prefactor_per_second_at_250_C": 12.5, "notes_on_the_results": {"doubts": ["Another proposed path, which might be lower, came to nothing in DFT."]}}, "other_reactions": [{"equation": "HfCp(NMe₂)₃ → Hf(C₅H₅)(NMe₂)₂* + NMe₂*", "doubts": ["Some of these results are doubtful; see the notes after them."], "r²SCAN+rVV10": {"reaction_energy_eV": -1.46}, "notes_on_the_results": {"doubts": ["No barrier was found.", "At 250 °C its product mostly falls back.", "Its path starts from a shallow minimum 1.08 eV above the bound molecule in r²SCAN+rVV10, so a molecule that has settled needs at least that much.", "On its path the molecule comes near its periodic image, so the values include that contact.", "Its reaction energy is that of a lower form of the product, to which no way was calculated."]}}, {"equation": "O–H* + HfCp(NMe₂)₃ → O–Hf(NMe₂)₃* + CpH", "doubts": ["Some of these results are doubtful; see the notes after them."], "r²SCAN+rVV10": {"reaction_energy_with_the_by_product_in_the_gas_eV": -0.36, "the_same_with_the_product_settled_to_a_lower_form_which_the_rates_do_not_use_eV": -1.19}, "notes_on_the_results": {"doubts": ["On its path the molecule comes near its periodic image, so the values include that contact."]}}], "notes_on_the_results": {"doubts": ["The face has rearranged under the bound molecule, in that 1 of its Hf–O bonds parted. The binding includes that, and no barrier to it was searched for."]}}}, "inhibitor_on_the_clean_surfaces": {"Cu(111)": {"cell": "1.48 nm², 108 atoms before the gas, 3×3 k-points and 540 eV", "doubts": ["Some of these results are doubtful; see the notes after them."], "whole_molecule": {"held_by": "1 bond between its O and the face's Cu", "shortest_distances_Å": {"its O to the face's Cu": 2.02}, "bader_charge_of_the_bound_molecule_e": -0.09, "binding_energy_eV": {"r²SCAN+rVV10": -1.86, "rev-vdW-DF2": -1.43, "optB88-vdW": -1.69, "spread": "0.43 eV (23%)"}, "vibrations": "calculated", "desorption": {"log10_prefactor_per_second_at_250_C": 20.1, "log10_rate_constant_per_second": {"r²SCAN+rVV10": [-1.8, 2.4, 5.3], "rev-vdW-DF2": [3.3, 6.6, 8.7], "optB88-vdW": [0.3, 4.1, 6.7], "spread": [5.1, 4.2, 3.4]}}}, "fastest_reaction_by_r²SCAN+rVV10_at_250_C": {"equation": "OctPO₃H₂ → C₈H₁₈O₃P* + H*, by O–H scission", "doubts": ["Some of these results are doubtful; see the notes after them."], "sort": "scission of its O–H bond", "lengths_at_its_top_Å": {"O–H, parting": 1.39}, "bader_charge_of_the_gas's_atoms_at_its_end_e": -1.04, "reaction_energy_eV": {"r²SCAN+rVV10": -2.29, "rev-vdW-DF2": -1.55, "optB88-vdW": -1.79, "spread": "0.74 eV (32%)"}, "vibrations": "calculated", "log10_prefactor_per_second_at_250_C": 13.4, "notes_on_the_results": {"doubts": ["By r²SCAN+rVV10 at 250 °C its H could return within a second, so its rate holds only if that H is carried off.", "On its path the molecule comes near its periodic image, so the values include that contact.", "Its reaction energy is that of a lower form of the product, to which no way was calculated."]}}, "other_reactions": [{"equation": "OctPO₃H₂ → C₈H₁₈O₃P* + H*, by C–H scission", "doubts": ["Some of these results are doubtful; see the notes after them."], "r²SCAN+rVV10": {"reaction_energy_eV": -1.01}, "notes_on_the_results": {"doubts": ["On its path the molecule comes near its periodic image, so the values include that contact."]}}], "notes_on_the_results": {"doubts": ["The bound molecule comes within 2.1 Å of its periodic image, so its energy includes that contact."]}}, "HfO₂": {"cell": "2.39 nm², 210 atoms before the gas, 1×1 k-points and 540 eV", "whole_molecule": {"held_by": "1 bond between its O and the face's Hf and 2 hydrogen bonds between its H and the face's O", "shortest_distances_Å": {"its O to the face's Hf": 2.15, "its H to the face's O": 1.46}, "its_most_stretched_bond": "O–H, by 9%", "bader_charge_of_the_bound_molecule_e": -0.06, "binding_energy_eV": {"r²SCAN+rVV10": -2.39, "rev-vdW-DF2": -2.06, "optB88-vdW": -2.37, "HSE06-D3(BJ)": -2.52, "ωB97M-V": -2.33, "spread": "0.46 eV (19%)"}, "vibrations": "calculated", "desorption": {"log10_prefactor_per_second_at_250_C": 22.2, "log10_rate_constant_per_second": {"r²SCAN+rVV10": [-5.9, -0.5, 3.1], "rev-vdW-DF2": [-2.0, 2.7, 5.8], "optB88-vdW": [-5.7, -0.3, 3.3], "HSE06-D3(BJ)": [-7.5, -1.8, 2.1], "ωB97M-V": [-5.2, 0.1, 3.6], "spread": [5.5, 4.5, 3.7]}}}, "fastest_reaction_by_r²SCAN+rVV10_at_250_C": {"equation": "OH* + OctPO₃H₂ → C₈H₁₈O₃P* + H₂O, with further changes of bonds", "doubts": ["Some of these results are doubtful; see the notes after them."], "sort": "condensation of its O–H with the face's O–H group", "reaction_energy_with_the_by_product_in_the_gas_eV": {"r²SCAN+rVV10": -2.58, "rev-vdW-DF2": -2.25, "optB88-vdW": -2.57, "HSE06-D3(BJ)": -2.73, "ωB97M-V": -2.67, "spread": "0.48 eV (19%)"}, "desorption_barrier_of_the_by_product_eV": "The products lie under 0.1 eV higher apart than where the path ended, which may be a strained state.", "vibrations": "calculated and estimated", "notes_on_the_results": {"doubts": ["Its energy rises all the way to its products, with no transition state.", "Another proposed path, which might be lower, came to nothing in DFT.", "Bonds other than its own changed too, and the energies include that."]}}, "other_reactions": [{"equation": "OctPO₃H₂ → PC₈H₁₈O₃* + H*", "no_result": "DFT followed it, but its top, its product or its rate was unsound, so its values are left out. As calculated it wasn't clearly faster than those that are given, though it might be."}, {"equation": "OctPO₃H₂ → C₈H₁₈O₃P* + H*, by O–H scission", "doubts": ["Some of these results are doubtful; see the notes after them."], "r²SCAN+rVV10": {"reaction_energy_eV": -2.91}, "notes_on_the_results": {"doubts": ["At 250 °C its product mostly falls back.", "Another proposed path, which might be lower, came to nothing in DFT.", "A path with a saddle 0.11 eV lower was passed over, for its poorer product or its other stages."]}}]}}, "inhibitor_layers": {"Cu(111)": {"form": "a layer of PC₈H₁₈O₃ from OctPO₃H₂, held by O–Cu bonds (OctPO₃H₂ → PC₈H₁₈O₃* + ½ H₂)", "molecules_in_the_cell": 8, "molecules_per_nm2": 5.4, "height_Å": 13.2, "bonds_to_the_face": {"O–Cu": {"for_each_molecule": 2.2, "mean_Å": 2.08}}, "share_of_the_face_hidden_from_above": 1.0, "widest_opening_from_above_Å": 0.0, "widest_opening_with_one_missing_Å": 0.4, "loss_by_heat": {"equation": "2 PC₈H₁₈O₃* → PC₈H₁₈O₂* + PC₈H₁₇O₃* + HO*", "doubts": ["An acid's layer on a metal may also decompose by C–H scission, which wasn't searched, and so may go far sooner than this.", "Some of these results are doubtful; see the notes after them."], "reaction_energy_eV": {"r²SCAN+rVV10": 2.03, "rev-vdW-DF2": 2.17, "optB88-vdW": 2.22, "spread": "0.19 eV (9%)"}, "vibrations": "calculated and estimated", "log10_rate_of_crossing_its_top_per_molecule_per_second": {"r²SCAN+rVV10": [-17.4, -11.5, -7.5], "rev-vdW-DF2": [-17.2, -11.3, -7.4], "optB88-vdW": [-18.2, -12.2, -8.1], "spread": [1.0, 0.9, 0.7]}, "notes_on_the_results": {"doubts": ["By r²SCAN+rVV10 at 250 °C its product mostly falls back, so its rate of crossing is an upper limit on its decomposing by this path.", "In 2 PC₈H₁₈O₃* → PC₈H₁₈O₂* + PC₈H₁₇O₃* + HO* nothing was followed to the gas. Its products lie where the path ended, which may be far above their lowest places. So the molecule may decompose nearly as fast as it crosses that top.", "A path with a saddle 1.36 eV lower was passed over, for its poorer product or its other stages.", "At the top of C₈H₁₈O₃P* → C₈H₁₇* + HO₃P* one of the face's Cu atoms is pulled 2.3 Å out of it. The top's energy includes that, so it isn't the reaction's on a flat face."]}}, "loss_by_H₂O": {"equation": "C₈H₁₈O₃P* + H₂O → OctPO₃H₂ + OH* (one of its paths)", "doubts": ["Some of these results are doubtful; see the notes after them."], "note": "In r²SCAN+rVV10 its top is crossed far faster than this, and the rate is set by the escape of what leaves.", "reaction_energy_with_the_by_product_adsorbed_eV": {"r²SCAN+rVV10": 0.4, "rev-vdW-DF2": 0.54, "optB88-vdW": 0.52, "spread": "0.14 eV (35%)"}, "vibrations": "estimated", "notes_on_the_results": {"doubts": ["A stretch of its way has no located saddle, and a higher one may lie there.", "Its top has no imaginary vibration among the atoms that were moved, so it's very flat, or needs more of the face to move.", "This is of H₂O's binding. The face has rearranged under the bound molecule, in that 5 of its Cu–O bonds parted. The binding includes that, and no barrier to it was searched for.", "The layer is crowded, in that its weakest molecule gains 0.4 eV less than a lone one in r²SCAN+rVV10. Any one molecule's loss can relieve that, so a fast loss may only thin the layer."]}}}, "HfO₂": {"form": "a layer of PC₈H₁₇O₃ and H from OctPO₃H₂, held by O–Hf bonds, in place of some of the face's OH (OctPO₃H₂ + OH* → PC₈H₁₇O₃* + H* + H₂O)", "doubts": ["Some of these results are doubtful; see the notes after them."], "height_Å": 10.9, "bonds_to_the_face": {"O–Hf": {"for_each_molecule": 2.2, "mean_Å": 2.2}}, "hydrogen_bonds": {"the face's O–H to its O": {"for_each_molecule": 0.2, "mean_Å": 1.49}, "its O–H to the face's O": {"for_each_molecule": 0.3, "mean_Å": 1.55}}, "share_of_the_face_hidden_from_above": 1.0, "widest_opening_from_above_Å": 0.0, "widest_opening_with_one_missing_Å": 0.2, "face's_protons_left_in_the_cell": {"O–H": 3}, "loss_by_heat": {"equation": "OctPO₃H₂* → OctPO₃H₂", "doubts": ["Some of these results are doubtful; see the notes after them."], "reaction_energy_with_the_by_product_in_the_gas_eV": {"r²SCAN+rVV10": 2.77, "rev-vdW-DF2": 2.44, "optB88-vdW": 3.1, "HSE06-D3(BJ)": 2.74, "ωB97M-V": 3.07, "spread": "0.66 eV (24%)"}, "vibrations": "calculated", "log10_rate_per_molecule_per_second": {"r²SCAN+rVV10": [-9.2, -3.2, 0.0], "rev-vdW-DF2": [-5.4, 1.2], "optB88-vdW": [-13.2, -6.3, -1.7], "HSE06-D3(BJ)": [-8.9, -2.9, 0.4], "ωB97M-V": [-12.9, -6.1, -1.5]}, "notes_on_the_results": {"doubts": ["Its saddle is very loose, or another motion's.", "The layer is crowded, in that its weakest molecule gains 1.1 eV less than a lone one in r²SCAN+rVV10. Any one molecule's loss can relieve that, so a fast loss may only thin the layer."]}}, "loss_by_H₂O": {"equation": "C₈H₁₈O₃P* + H₂O → OctPO₃H₂ + OH*", "doubts": ["Where a top has no imaginary vibration, its softest one is taken as the reaction's.", "Some of these results are doubtful; see the notes after them."], "vibrations": "calculated", "notes_on_the_results": {"doubts": ["A stretch of its way has no located saddle, and a higher one may lie there.", "Its top has no imaginary vibration among the atoms that were moved, so it's very flat, or needs more of the face to move.", "The layer is crowded, in that its weakest molecule gains 1.1 eV less than a lone one in r²SCAN+rVV10. Any one molecule's loss can relieve that, so a fast loss may only thin the layer."]}}, "notes_on_the_results": {"doubts": ["A lone molecule's first product reacted further as DFT relaxed it, and the layer is of what it became. In a crowded layer that might not happen.", "Its first molecule's energy is -2.10 eV in r²SCAN+rVV10, where the separate calculation of its reactions on the clean face gave -2.58, at another site or in another pose or cell."]}}}, "precursor_on_a_full_layer": {"Cu(111)": {"cell": "1.48 nm², with 348 atoms in the slab and its layer, 2×2 k-points and a cutoff of 540 eV", "not_searched": ["The clean face's reaction HfCp(NMe₂)₃ → Hf(NMe₂)₃* + C₅H₅* wasn't searched here."], "whole_molecule": {"held_by": "no bond or hydrogen bond, going by distances", "shortest_distances_Å": {"its Hf to an inhibitor's H": 3.4}, "height_of_its_Hf_above_the_undisturbed_layer's_highest_heavy_atom_Å": 4.0, "bader_charge_of_the_bound_molecule_e": 0.01, "binding_energy_eV": {"r²SCAN+rVV10": -0.57, "rev-vdW-DF2": -0.51, "optB88-vdW": -0.78, "spread": "0.27 eV (47%)"}, "vibrations": "estimated", "desorption": {"log10_rate_constant_per_second": {"r²SCAN+rVV10": ["at once", "at once", "at once"], "rev-vdW-DF2": ["at once", "at once", "at once"], "optB88-vdW": [11.2, 12.7, "at once"]}}}}, "HfO₂": {"note": "These take the layer as given, though r²SCAN+rVV10 doesn't show it to stay at 350 °C.", "cell": "1.19 nm², with 273 atoms in the slab and its layer, 1×1 k-points and a cutoff of 540 eV", "not_searched": ["The clean face's reaction O–H* + HfCp(NMe₂)₃ → O–Hf(NMe₂)₃* + CpH wasn't searched here.", "The clean face's reaction HfCp(NMe₂)₃ → Hf(C₅H₅)(NMe₂)₂* + NMe₂* wasn't searched here."], "whole_molecule": {"held_by": "no bond or hydrogen bond, going by distances", "shortest_distances_Å": {"its H to an inhibitor's H": 2.27}, "height_of_its_Hf_above_the_undisturbed_layer's_highest_heavy_atom_Å": 2.4, "bader_charge_of_the_bound_molecule_e": 0.02, "binding_energy_eV": {"r²SCAN+rVV10": -0.63, "rev-vdW-DF2": -0.57, "optB88-vdW": -0.87, "HSE06-D3(BJ)": -0.61, "ωB97M-V": -0.73, "spread": "0.30 eV (48%)"}, "vibrations": "estimated", "desorption": {"log10_rate_constant_per_second": {"r²SCAN+rVV10": [12.9, "at once", "at once"], "rev-vdW-DF2": ["at once", "at once", "at once"], "optB88-vdW": [10.1, 11.8, 13.0], "HSE06-D3(BJ)": ["at once", "at once", "at once"], "ωB97M-V": [11.7, "at once", "at once"]}}}, "notes_on_the_results": {"doubts": ["The search met a form of the layer that lies 0.43 eV below the one that it was given, and its energies count from that."]}}}, "precursor_on_a_layer_with_one_molecule_missing": {"Cu(111)": {"cell": "1.48 nm², with 318 atoms in the slab and its layer, 2×2 k-points and a cutoff of 540 eV", "not_searched": ["The clean face's reaction HfCp(NMe₂)₃ → Hf(NMe₂)₃* + C₅H₅* wasn't searched here."], "whole_molecule": {"held_by": "no bond or hydrogen bond, going by distances", "shortest_distances_Å": {"its N to an inhibitor's H": 2.51}, "height_of_its_Hf_above_the_undisturbed_layer's_highest_heavy_atom_Å": 3.4, "bader_charge_of_the_bound_molecule_e": 0.02, "binding_energy_eV": {"r²SCAN+rVV10": -0.61, "rev-vdW-DF2": -0.54, "optB88-vdW": -0.82, "spread": "0.28 eV (46%)"}, "vibrations": "estimated", "desorption": {"log10_rate_constant_per_second": {"r²SCAN+rVV10": ["at once", "at once", "at once"], "rev-vdW-DF2": ["at once", "at once", "at once"], "optB88-vdW": [10.7, "at once"]}}}, "notes_on_the_results": {"doubts": ["The search met a form of the layer that lies 0.40 eV below the one that it was given, and its energies count from that."]}}, "HfO₂": {"note": "These take the layer as given, though r²SCAN+rVV10 doesn't show it to stay at 350 °C.", "cell": "1.19 nm², with 245 atoms in the slab and its layer, 1×1 k-points and a cutoff of 540 eV", "not_searched": ["The clean face's reaction O–H* + HfCp(NMe₂)₃ → O–Hf(NMe₂)₃* + CpH wasn't searched here.", "The clean face's reaction HfCp(NMe₂)₃ → Hf(C₅H₅)(NMe₂)₂* + NMe₂* wasn't searched here."], "whole_molecule": {"held_by": "no bond or hydrogen bond, going by distances", "shortest_distances_Å": {"its H to an inhibitor's H": 2.19}, "height_of_its_Hf_above_the_undisturbed_layer's_highest_heavy_atom_Å": 0.7, "bader_charge_of_the_bound_molecule_e": 0.02, "binding_energy_eV": {"r²SCAN+rVV10": -0.77, "rev-vdW-DF2": -0.72, "optB88-vdW": -1.1, "HSE06-D3(BJ)": -0.74, "ωB97M-V": -0.88, "spread": "0.38 eV (49%)"}, "vibrations": "estimated", "desorption": {"log10_prefactor_per_second_at_250_C": 19.1, "log10_rate_constant_per_second": {"r²SCAN+rVV10": [11.2, 12.8, "at once"], "rev-vdW-DF2": [11.8, "at once", "at once"], "optB88-vdW": [7.3, 9.6, 11.1], "HSE06-D3(BJ)": [11.6, "at once", "at once"], "ωB97M-V": [10.0, 11.8, 12.9], "spread": [4.5, null, null]}}}, "notes_on_the_results": {"doubts": ["The search met a form of the layer that lies 0.52 eV below the one that it was given, and its energies count from that."]}}}, "comparison": {"about": "These are calculated steps on ideal slabs, and no forecast of whether or where a film grows, even where the methods agree. A rule that we built on such steps called 22 of 50 published cases of selective deposition rightly (44%), where always saying “no selectivity” gets 25. What follows comes from the same states as the rates above. The precursor's uptake is how often an empty site gains it for at least a second. Where the bound molecule stays that long, every collision is assumed to count, less any that a calculated saddle before that state turns back. Otherwise it's the collisions times the chance of its likeliest reaction that leaves its central atom there. It has a range where a product can fall back or carry that atom off, or where the whole molecule, if it ignored its neighbours, would fill most sites but leaves within a second, as the further step that uses that state up takes a second or no time. Where r²SCAN+rVV10 has a by-product leave within that second, its calculated exit is the further step, and gives no range. By our own criterion the inhibitor stays where a lone molecule takes the layer's form within 100 s at 100 Pa, and then can't return to the gas within a second. A form that loses an H to a metal, or an acidic one to a bare metallic nitride's N or a metal's adsorbed O (whose hop to the metal is assumed), stays instead unless it's over 0.2 eV uphill in free energy, with that H adsorbed or gone as H₂ at 0.1 Pa, and always where we lack the H's energy. The layer is then taken to be complete, unless heat removes one of its molecules, or takes one over the top of a scission on a metal (other than a β hydrogen's), within a second, which may only thin it, and the precursor then has no rate. Nor has it where a form that wouldn't last crosses such a top, or loses one of two fragments other than H, sooner than it returns to the gas. Otherwise, where no form stays the surface is taken to be clean, though a few molecules may still break there, and where only another form does, whose layer wasn't calculated, the precursor has no rate. A layer is full by our own cut-off on what a further molecule gains, and a missing molecule's site is as it was before the inhibitor came. Further bonds, cross-links and reactions of a molecule's leftover ligands are left out, and only a few sorts of loss were searched. A form that has given off a by-product is assumed not to return, though on a hydroxylated oxide it might, by taking a neighbouring OH's proton.", "the_inhibitor's_fate": {"Cu(111)": {"note": "These leave out a possible way of decomposing, which wasn't searched.", "r²SCAN+rVV10": ["stays", "stays", "stays"], "rev-vdW-DF2": ["stays", "stays", "stays"], "optB88-vdW": ["stays", "stays", "stays"]}, "HfO₂": {"r²SCAN+rVV10": ["stays as fragments", "stays as fragments", "thins or decomposes"], "rev-vdW-DF2": ["stays as fragments", "stays as fragments", "thins or decomposes"], "optB88-vdW": ["stays as fragments", "stays as fragments", "stays as fragments"], "HSE06-D3(BJ)": ["stays as fragments", "stays as fragments", "thins or decomposes"], "ωB97M-V": ["stays as fragments", "stays as fragments", "stays as fragments"]}}, "log10_of_the_precursor's_uptake_on_Cu(111)_over_that_on_HfO₂": {"without the inhibitor": {"r²SCAN+rVV10": [0.0, -0.1, -0.8], "rev-vdW-DF2": [-1.6, -2.5, -2.8], "optB88-vdW": [-0.1, -0.8, -1.6], "spread": [1.6, 2.4, 2.0]}}, "at_250_C": {"the inhibitor": "By r²SCAN+rVV10, on Cu(111) the inhibitor stays, and on HfO₂ it stays as fragments. On Cu(111) the layer may decompose far sooner than calculated, by a scission that wasn't searched. On HfO₂ the layer is of what a lone molecule went on to become (OctPO₃H₂ + OH* → PC₈H₁₇O₃* + H* + H₂O) after condensation of its O–H with the face's O–H group, which might not happen in a crowd. The film's own surface is like HfO₂, so in this model further doses of the inhibitor would fare on the film as they do there.", "without the inhibitor": "By r²SCAN+rVV10, on Cu(111) the precursor is taken up by reacting (HfCp(NMe₂)₃ → C₁₁H₂₂HfN₃* + H*, by C–H scission), at about 10^4 s⁻¹. On Cu(111) that holds only if the H that it loses doesn't return, which is unlikely unless it reacts further, as the step is uphill in free energy even with that H gone as H₂. On HfO₂ the precursor is taken up by reacting (O–H* + HfCp(NMe₂)₃ → O–Hf(C₅H₅)(NMe₂)₂* + HNMe₂), at about 10^4 s⁻¹. Its calculated uptake is within tenfold on the two by r²SCAN+rVV10 and optB88-vdW, but at least tenfold faster on HfO₂ by rev-vdW-DF2. It's over 1 s⁻¹ on both by all 3 methods."}}, "run_times": {"about": "Measured hours of all the calculations that this pair draws on, most of which other records share. A card is a GPU.", "programs": ["dft", "dft", "PET-MAD-S 1.6.0", "dft-python", "simple-dftd3 1.7"], "r²SCAN+rVV10": {"core_hours": 5880.55, "card_hours": 0.13}, "rev-vdW-DF2": {"core_hours": 609.83}, "optB88-vdW": {"core_hours": 524.63}, "HSE06-D3(BJ)": {"core_hours": 375.99, "card_hours": 0.1}, "ωB97M-V": {"core_hours": 1373.28, "card_hours": 0.25}, "searches, and other runs": {"core_hours": 2792.34, "card_hours": 0.41}}}